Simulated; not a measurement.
{"formula": "Y2Co3Ga4", "space_group": "Fmmm", "property": "relaxed structure and formation energy", "method": {"name": "r²SCAN", "program": "dft", "known_error": "On magnetic metals in our tests, it missed measured formation enthalpies by 0.08 eV per atom and volumes by 2% on average. Its competing phases and elements may have used any of our builds. Put on one zero, their energies agreed within 0.13 meV per atom in nine of ten, but about one magnetic run in fifty ended in another state."}, "notes": ["A learned potential took the relaxation's first steps, and DFT finished it. No distortion of lower symmetry was looked for, except any that an order of spins or orbitals brings, so the crystal may be unstable against one.", "The hull is built from a list of measured and predicted phases of these elements, in the same method. Most of those were relaxed by a learned potential and then loosely by DFT, which in a few left the potential's cell as it was.", "In our tests the cohesive energies of 22 transition metals missed by 0.4 eV per atom on average, and a compound carries its elements' errors in proportion.", "The states at the Fermi level are averaged over about 0.1 eV.", "A label such as Co1 counts that element's sites, in the structure's order.", "The formation energy is relative to hcp Y (ferromagnetic in r²SCAN, unlike the real metal; the moments lower that metal by about 40 meV per Y atom), ferromagnetic fcc Co (lower in r²SCAN than its usual form) and α-Ga.", "Our list of phases has no other structure of this formula, so none was compared.", "r²SCAN puts the magnetic metals Cr, Fe and Co too low in energy beside many of their compounds, so one that has been made can seem unstable, most of all where that element is among its competing phases. In our tests, the formation energies of CoSb, Co₂P, Zr₂Co, HfCo₂, FeGe, FeSi and Cr₃Si lay about 0.1 to 0.2 eV per atom above measured ones, but those of Pt's alloys with Cr or Fe (CrPt₃, FePt, FePt₃ and Fe₃Pt) lay about as far below.", "r²SCAN can give a metal moments that are too large, or that the real one lacks, and can choose the wrong order."], "caution": "Some of these results are doubtful; see the notes after them.", "structure": {"cell": {"a": 5.038, "b": 9.578, "c": 12.462}, "sites": [["Y", "8i", 0, 0, 0.3685], ["Co", "4a", 0, 0, 0], ["Co", "8e", 0.25, 0.25, 0], ["Ga", "16m", 0, 0.1793, 0.1578]], "relaxed_in": "r²SCAN", "before_relaxation": {"source": "a calculated one from the Alexandria database", "space_group": "Fmmm", "cell": {"a": 5.248, "b": 9.134, "c": 12.511}, "sites": [["Y", "8i", 0, 0, 0.3741], ["Co", "4a", 0, 0, 0], ["Co", "8e", 0.25, 0.25, 0], ["Ga", "16m", 0, 0.1707, 0.1541]]}}, "values": {"formation_energy_eV_per_atom": -0.36, "energy_above_hull_meV_per_atom": 156, "cohesive_energy_eV_per_atom": 4.11, "band_gap_eV": 0.0, "states_at_fermi_level_per_eV_per_atom": 0.51, "unenhanced_sommerfeld_coefficient_mJ_per_K2_per_mol_of_atoms": 1.2, "density_g_per_cm3": 7.0, "volume_Å3_per_atom": 16.7, "magnetic_order": "ferrimagnetic", "kind_of_order_is_decided_in_this_method": true, "net_moment_μB_per_formula_unit": 1.31, "dimensions_of_bonding": 3, "is_polar": false, "nearest_neighbours_Å": {"Co–Ga": 2.43, "Y–Co": 3.01}, "neighbours": {"Y": "6 Co (2 at 3.01 and 4 at 3.16 Å), 8 Ga (4 at 3.07, 2 at 3.09 and 2 at 3.14 Å) and 1 Y at 3.28 Å", "Co1": "4 Ga at 2.61 Å, 4 Co at 2.71 Å and 4 Y at 3.01 Å [distorted icosahedron]", "Co2": "4 Ga at 2.43 Å, 4 Co (2 at 2.52 and 2 at 2.71 Å) and 4 Y at 3.16 Å [icosahedron]", "Ga": "3 Co (2 at 2.43 and 1 at 2.61 Å), 3 Ga (1 at 2.67 and 2 at 2.86 Å) and 4 Y (2 at 3.07, 1 at 3.09 and 1 at 3.14 Å)"}, "lowest_mixture_of_other_formulas": [{"formula": "YGa2", "space_group": "P6/mmm", "share_of_atoms": 0.667, "formation_energy_eV_per_atom": -0.773, "structure_is_from": "the Materials Project"}, {"formula": "Co", "share_of_atoms": 0.333}], "energy_above_that_mixture_meV_per_atom": 156}, "notes_on_the_results": {"notes": ["Against the structure on which the magnetic orders were first compared, the lowest one's relaxation strains the crystal by up to 3.5%."]}, "run_times": {"relaxation_and_ground_state": ["The learned potential PET-OMat, first guess at the structure, which DFT may not use (9 atoms): 11 s on 4 vCPUs (AMD EPYC).", "r²SCAN single point, 5 runs (9 atoms): from 15 s (63 k-points, spin-polarised) to 25 s (240 k-points, spin-polarised, light settings) on 4 vCPUs (AMD EPYC), summing to 97 s.", "r²SCAN single point, 11 runs (spin-polarised): from 12 s (18 atoms, 120 k-points, light settings) to 57 s (18 atoms, 128 k-points, light settings) on 16 vCPUs (AMD EPYC), summing to 4.0 min.", "r²SCAN relaxation, 4 runs (spin-polarised): from 24 s (9 atoms, 675 k-points, 4 steps) to 41 s (9 atoms, 245 k-points, 13 steps) on 16 vCPUs (AMD EPYC), summing to 2.0 min.", "r²SCAN single point with band energies (9 atoms, 675 k-points, bands at 258 k-points, spin-polarised): 26 s on 16 vCPUs (AMD EPYC).", "Together these used 1.8 vCPU-hours."]}}